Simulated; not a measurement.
{"formula": "NH4InBr4", "space_group": "I4_1/a", "property": "spin–orbit splittings at the band edges", "method": {"name": "r²SCAN with spin–orbit coupling", "program": "dft", "known_error": "In our tests on 11 semiconductors with no atom heavier than tellurium, r²SCAN's split-off energies were typically 5% under the measured ones (in Carrier and Wei, arXiv:cond-mat/0403409), while its gaps are usually too narrow, and its spin splittings have had only one test against measurement (Sakano et al., arXiv:1205.3005)."}, "notes": ["The bands, and so the gap, were made self-consistent with spin–orbit coupling, with no atom moved.", "The crystal has an inversion, which with time reversal keeps every level twofold, so no band's spins are split.", "The remaining notes are on the crystal's structure and ground state.", "In a crystal of molecules, the gap in r²SCAN+rVV10 was typically 35 to 45% narrower than by G₀W₀ in our tests."], "values": {"r²SCAN_gap_without_the_coupling_eV": 3.31, "r²SCAN_gap_with_the_coupling_eV": 3.22, "valence_top_at": "Γ", "conduction_bottom_at": "Γ", "valence_spin_splitting_meV": 0, "valence_spin_splitting_coefficient_α_eV_Å": 0, "conduction_spin_splitting_meV": 0, "conduction_spin_splitting_coefficient_α_eV_Å": 0}, "structure": {"origin_choice": 2, "cell": {"a": 7.3, "c": 15.943}, "sites": [["N", "4a", 0, 0.25, 0.125], ["H", "16f", 0.0386, 0.1422, 0.1624], ["In", "4b", 0, 0.25, 0.625], ["Br", "16f", 0.1646, 0.4925, 0.7098]], "relaxed_in": "r²SCAN+rVV10", "starting_structure": "a calculated one, made by putting other elements into a structure from the Materials Project or the Crystallography Open Database and relaxing it with the learned potential PET-OMat"}, "ground_state": {"method": "r²SCAN+rVV10", "program": "dft", "energy_above_hull_meV_per_atom": 8, "magnetic_order": "none"}, "notes_on_the_results": {"notes": ["Without the coupling, neither edge is a threefold level that lies clear of the other bands, so no split-off energy is given."]}, "run_times": {"this_property": ["r²SCAN single point (20 atoms, 32 k-points): 11 s on 4 vCPUs (Intel Xeon).", "r²SCAN single point (20 atoms, 5×5×5 k-mesh): 7 s on 16 vCPUs (Intel Xeon).", "r²SCAN single point with band energies (20 atoms, 32 k-points, bands at 24 k-points): 7 s on 16 vCPUs (Intel Xeon).", "r²SCAN single point with band energies (20 atoms, 32 k-points, bands at 3 k-points): 11 s on 4 vCPUs (Intel Xeon).", "r²SCAN+SOC single point with band energies (20 atoms, 32 k-points, with a search for the band edges over many further k-points): 15 s on 16 vCPUs (Intel Xeon).", "Together these used 9.2 vCPU-minutes."]}}